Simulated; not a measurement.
{"formula": "DyCoIn5", "space_group": "P4/mmm", "property": "surface energy and work function", "of": {"face": "(1 1 2)", "termination": "2 In, with DyCoIn at 0.28 Å beneath it as cut"}, "method": {"name": "r²SCAN on a slab", "program": "our DFT code", "known_error": "In our r²SCAN tests, work functions were 0.2 eV too low on average and up to 0.7 (37 faces of 16 crystals), and five elements' mean surface energies within 21% of measurement; compounds' are untested."}, "notes": ["The slab has no spin, so any moment that Co would take up at the face is left out.", "The surface stress is rough: in our test on one face of a metal, it went from 0.8 to 1.9 N/m with the mesh and the thickness.", "The cut breaks 15.9 In–In (2.87 to 3.22 Å), 9.5 Dy–In (3.21 to 3.22 Å) and 6.3 Co–In (2.68 Å) bonds per nm², for the two new faces together.", "The slab is bare and stoichiometric. A learned potential (PET-OMat) chose its cut and starting positions, from which r²SCAN relaxed it. A reconstruction may have been missed, and no other thickness was tried.", "The remaining notes are on the crystal's structure and ground state.", "Dy is calculated as trivalent, with its 4f electrons held in the core, so their moment and levels are left out. Its PAW file is pslibrary's, regenerated with an added f projector that was set by agreement with VASP."], "values": {"surface_energy_J_per_m2": 0.9, "work_function_eV": 4.21, "tensile_surface_stress_averaged_over_directions_N_per_m": 2.1, "outer_atoms_move_out_from_slab_middle_A": {"In": 0.15}}, "structure": {"cell": {"a": 4.537, "c": 7.435}, "sites": [["Dy", "1a", 0, 0, 0], ["Co", "1b", 0, 0, 0.5], ["In", "1c", 0.5, 0.5, 0], ["In", "4i", 0, 0.5, 0.3072]], "relaxed_in": "r²SCAN", "starting_structure": "a calculated one from the Materials Project", "slab": {"atoms": 35, "thickness_A": 12.1, "surface_cell": {"a": 6.42, "b": 9.82, "gamma": 90.0}}}, "ground_state": {"method": "r²SCAN", "program": "our DFT code", "energy_above_hull_meV_per_atom": 0, "magnetic_order_without_4f_moments": "none"}, "run_times": {"this_property": ["The learned potential PET-OMat, first guess at the structure, which DFT may not use (7 atoms): 11 s on 4 vCPUs (AMD EPYC).", "The learned potential PET-OMat, screening and relaxations of candidate slabs, 3 runs (at most 112 atoms): from 41 s (1 face) to 4.3 min (13 faces) on 16 vCPUs, summing to 5.8 min.", "Our DFT code, r²SCAN relaxation in a fixed cell, 4 runs (cell with vacuum): from 28 s (14 atoms, 64 k-points, 4 steps) to 1.7 min (42 atoms, 24 k-points, 6 steps) on 16 vCPUs (Intel Xeon), summing to 4.7 min.", "Our DFT code, r²SCAN single point, 4 runs: from 32 s (14 atoms, 720 k-points) to 84 s (42 atoms, 48 k-points, cell with vacuum) on 16 vCPUs (Intel Xeon), summing to 3.9 min.", "Our DFT code, r²SCAN single point, 4 runs: from 32 s (7 atoms, 1,296 k-points) to 78 s (7 atoms, 1,458 k-points) on 4 vCPUs (Intel Xeon), summing to 3.9 min.", "Together these used 4.1 vCPU-hours.", "These runs were for 4 cuts of its faces together."]}}